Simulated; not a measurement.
{"formula": "Y2Sc3Ru2", "space_group": "C2/m", "property": "relaxed structure and formation energy", "method": {"name": "r²SCAN", "program": "dft", "known_error": "On alloys and other crystals with few anions or none in our tests, it missed measured formation enthalpies by 0.05 eV per atom and volumes by 1.5% on average. Its competing phases and elements may have used any of our builds. Put on one zero, their energies agreed within 0.13 meV per atom in nine of ten, but about one magnetic run in fifty ended in another state."}, "notes": ["A learned potential took the relaxation's first steps, and DFT finished it. No distortion of lower symmetry was looked for, except any that an order of spins or orbitals brings, so the crystal may be unstable against one.", "The hull is built from a list of measured and predicted phases of these elements, in the same method. Most of those were relaxed by a learned potential and then loosely by DFT, which in a few left the potential's cell as it was.", "In our tests the cohesive energies of 22 transition metals missed by 0.4 eV per atom on average, and a compound carries its elements' errors in proportion.", "The states at the Fermi level are averaged over about 0.1 eV.", "A label such as Sc1 counts that element's sites, in the structure's order.", "The formation energy is relative to hcp Y (ferromagnetic in r²SCAN, unlike the real metal; the moments lower that metal by about 40 meV per Y atom), hcp Sc (ferromagnetic in r²SCAN, unlike the real metal; the moments lower that metal by about 40 meV per Sc atom) and hcp Ru.", "Our list of phases has no other structure of this formula, so none was compared."], "structure": {"cell": {"a": 11.123, "b": 3.874, "c": 8.092, "beta": 114.54}, "sites": [["Y", "4i", 0.3435, 0, 0.2041], ["Sc", "2a", 0, 0, 0], ["Sc", "4i", 0.1283, 0, 0.4274], ["Ru", "4i", 0.3427, 0, 0.7808]], "relaxed_in": "r²SCAN", "before_relaxation": {"source": "a calculated one from the Alexandria database", "space_group": "C2/m", "cell": {"a": 11.081, "b": 3.906, "c": 8.057, "beta": 114.35}, "sites": [["Y", "4i", 0.3453, 0, 0.2022], ["Sc", "2a", 0, 0, 0], ["Sc", "4i", 0.128, 0, 0.4291], ["Ru", "4i", 0.3407, 0, 0.7808]]}}, "values": {"formation_energy_eV_per_atom": -0.358, "energy_above_hull_meV_per_atom": 52, "cohesive_energy_eV_per_atom": 5.06, "band_gap_eV": 0.0, "states_at_fermi_level_per_eV_per_atom": 0.94, "unenhanced_sommerfeld_coefficient_mJ_per_K2_per_mol_of_atoms": 2.21, "density_g_per_cm3": 5.39, "volume_Å3_per_atom": 22.66, "magnetic_order": "none", "dimensions_of_bonding": 3, "is_polar": false, "nearest_neighbours_Å": {"Sc–Ru": 2.67, "Y–Ru": 2.88}, "neighbours": {"Y": "4 Ru (2 at 2.88, 1 at 3.42 and 1 at 3.44 Å, the nearest two 85° apart), 8 Sc at 3.45 to 3.55 Å and 2 Y at 3.64 Å", "Sc1": "4 Ru at 2.72 Å, 2 Sc at 3.15 Å and 6 Y (4 at 3.45 and 2 at 3.48 Å)", "Sc2": "3 Ru (2 at 2.67 and 1 at 2.86 Å), 4 Sc (2 at 3.13, 1 at 3.15 and 1 at 3.51 Å) and 5 Y (2 at 3.46, 2 at 3.51 and 1 at 3.55 Å)", "Ru": "5 Sc (2 at 2.67, 2 at 2.72 and 1 at 2.86 Å) and 4 Y (2 at 2.88, 1 at 3.42 and 1 at 3.44 Å)"}, "shortest_distances_of_other_pairs_Å": {"Ru–Ru": 3.81}, "lowest_mixture_of_other_formulas": [{"formula": "Sc2Ru", "space_group": "I4/mmm", "share_of_atoms": 0.643, "formation_energy_eV_per_atom": -0.506, "structure_is_from": "OQMD"}, {"formula": "Y3Ru", "space_group": "Pnma", "share_of_atoms": 0.286, "formation_energy_eV_per_atom": -0.293, "structure_is_from": "the Materials Project"}, {"formula": "Y", "share_of_atoms": 0.071}], "energy_above_that_mixture_meV_per_atom": 52}, "notes_on_the_results": {"notes": ["No lower state came from starting with parallel or opposed spins."]}, "run_times": {"relaxation_and_ground_state": ["The learned potential PET-MAD, first guess at the structure, which DFT may not use (7 atoms): 13 s on 4 vCPUs (Intel Xeon).", "r²SCAN single point, 17 runs (7 atoms): from 12 s (240 k-points, light settings) to 45 s (240 k-points, spin-polarised, light settings) on 4 vCPUs (AMD EPYC), summing to 7.2 min.", "r²SCAN single point, 4 runs: from 11 s (7 atoms, 600 k-points) to 23 s (14 atoms, 120 k-points, spin-polarised, light settings) on 16 vCPUs (AMD EPYC), summing to 69 s.", "r²SCAN relaxation (7 atoms, 240 k-points, 6 steps): 13 s on 16 vCPUs (AMD EPYC).", "r²SCAN single point with band energies (7 atoms, 288 k-points, bands at 420 k-points): 11 s on 16 vCPUs (AMD EPYC).", "Together these used 54 vCPU-minutes."]}}